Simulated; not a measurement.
{"formula": "K3Y2PaTe6", "space_group": "C2/m", "property": "relaxed structure and formation energy", "method": {"name": "r²SCAN+rVV10", "program": "dft", "known_error": "On compounds of Pa to Cm in our tests, with or without rVV10, it missed over 50 measured formation enthalpies by 0.07 to 0.08 eV per atom and 147 volumes by 2.2% on average. Its competing phases and elements may have used any of our builds. Put on one zero, their energies agreed within 0.13 meV per atom in nine of ten, but about one magnetic run in fifty ended in another state."}, "notes": ["A learned potential took the relaxation's first steps, and DFT finished it. No distortion of lower symmetry was looked for, except any that an order of spins or orbitals brings, so the crystal may be unstable against one.", "The values with spin–orbit coupling rest on a further run, with no atom moved and the spins started along c. All the others leave it out. With Pa to Cm we haven't tested the coupling's effect on the formation energy against measurement, and it can differ much between functionals and between programs.", "The hull is built from a list of measured and predicted phases of these elements, in the same method. Most of those were relaxed by a learned potential and then loosely by DFT, which in a few left the potential's cell as it was.", "In our tests the cohesive energies of 22 transition metals missed by 0.4 eV per atom on average, and a compound carries its elements' errors in proportion.", "In our tests the cohesive energies of Th to Cm missed by up to 1 eV per atom.", "The states at the Fermi level are averaged over about 0.1 eV.", "A label such as K1 counts that element's sites, in the structure's order.", "The formation energy is relative to bcc K, hcp Y (ferromagnetic in r²SCAN+rVV10, unlike the real metal; the moments lower that metal by about 40 meV per Y atom), tetragonal Pa and trigonal Te.", "Our list of phases has no other structure of this formula, so none was compared.", "Few compounds of Pa have been made, so a missing competing phase is likelier than usual.", "A partly filled 5f shell has several states in r²SCAN, and a calculation can end in one that is up to 0.1 eV per atom above the lowest, with another gap and another ranking of the magnetic orders. In our tests, r²SCAN's volumes for metals with moments on uranium, plutonium or americium ran from 6% too small to 15% too large.", "Protactinium has no stable isotope, so this crystal is radioactive.", "DFT can miss strong correlation in the 5f bands of protactinium, so the real states at the Fermi level may be quite different.", "r²SCAN+rVV10 can give a metal moments that are too large, or that the real one lacks, and can choose the wrong order."], "caution": "Some of these results are doubtful; see the notes after them.", "structure": {"cell": {"a": 7.763, "b": 13.438, "c": 8.527, "beta": 107.68}, "sites": [["K", "2a", 0, 0, 0], ["K", "4g", 0, 0.335, 0], ["Y", "4h", 0, 0.168, 0.5], ["Pa", "2d", 0, 0.5, 0.5], ["Te", "4i", 0.2328, 0, 0.7137], ["Te", "8j", 0.2409, 0.3315, 0.7152]], "relaxed_in": "r²SCAN+rVV10", "before_relaxation": {"source": "a calculated one from the Alexandria database", "space_group": "C2/m", "cell": {"a": 7.758, "b": 13.436, "c": 8.704, "beta": 107.28}, "sites": [["K", "2a", 0, 0, 0], ["K", "4g", 0, 0.3334, 0], ["Y", "4h", 0, 0.1667, 0.5], ["Pa", "2d", 0, 0.5, 0.5], ["Te", "4i", 0.2362, 0, 0.7115], ["Te", "8j", 0.2377, 0.3328, 0.7116]]}}, "values": {"formation_energy_eV_per_atom": -1.477, "energy_above_hull_meV_per_atom": 21, "cohesive_energy_eV_per_atom": 4.26, "band_gap_eV": 0.0, "states_at_fermi_level_per_eV_per_atom": 0.48, "unenhanced_sommerfeld_coefficient_mJ_per_K2_per_mol_of_atoms": 1.13, "density_g_per_cm3": 5.06, "volume_Å3_per_atom": 35.32, "magnetic_order": "ferromagnetic", "kind_of_order_is_decided_in_this_method": false, "net_moment_μB_per_formula_unit": 1.93, "formation_energy_with_spin_orbit_eV_per_atom": -1.466, "band_gap_with_spin_orbit_eV": 0.0, "states_at_fermi_level_with_spin_orbit_per_eV_per_atom": 0.56, "dimensions_of_bonding": 3, "is_polar": false, "nearest_neighbours_Å": {"Y–Te": 3.1, "Pa–Te": 3.15, "K–Te": 3.45}, "neighbours": {"K1": "6 Te (2 at 3.45 and 4 at 3.48 Å) [KTe₆ octahedron, angles 80 to 100°]", "K2": "6 Te (2 at 3.46, 2 at 3.48 and 2 at 3.49 Å) [KTe₆ octahedron, angles 80 to 101°]", "Y": "6 Te (2 at 3.10 and 4 at 3.11 Å) [YTe₆ octahedron]", "Pa": "6 Te at 3.15 Å [PaTe₆ octahedron]", "Te1": "2 Y at 3.11 Å, 1 Pa at 3.15 Å and 3 K (1 at 3.45 and 2 at 3.48 Å)", "Te2": "2 Y at 3.10 and 3.11 Å, 1 Pa at 3.15 Å and 3 K (1 at 3.46, 1 at 3.48 and 1 at 3.49 Å)"}, "lowest_mixture_of_other_formulas": [{"formula": "KYTe2", "space_group": "R-3m", "share_of_atoms": 0.667, "formation_energy_eV_per_atom": -1.666, "structure_is_from": "the Materials Project"}, {"formula": "K2PaTe3", "space_group": "C2/m", "share_of_atoms": 0.25, "formation_energy_eV_per_atom": -1.274, "structure_is_by_analogy": true}, {"formula": "Pa7Te12", "space_group": "P-6", "share_of_atoms": 0.062, "formation_energy_eV_per_atom": -1.039, "structure_is_by_analogy": true}, {"formula": "Pa7Te", "space_group": "Fm-3m", "share_of_atoms": 0.022, "formation_energy_eV_per_atom": -0.245, "structure_is_from": "Alexandria"}], "energy_above_that_mixture_meV_per_atom": 21}, "notes_on_the_results": {"notes": ["Through its 6 Te, Y shares edges with 3 Y and 3 Pa. Through its 6 Te, Pa shares edges with 6 Y. That count leaves out K.", "The moments on protactinium are the spins alone, without the orbital moment, which opposes the spin and is usually as large or larger. The real moments on protactinium, and their order, may be quite different, and in many such metals they vanish.", "The magnetic order is undecided, since an order that lay near or below parallel spins in rougher runs has no final run on this structure."]}, "run_times": {"relaxation_and_ground_state": ["The learned potential PET-MAD, first guess at the structure, which DFT may not use (12 atoms): 12 s on 4 vCPUs (AMD EPYC).", "r²SCAN+rVV10 single point (12 atoms, 3×3×3 k-mesh, spin-polarised): 39 s on 4 vCPUs (Intel Xeon).", "r²SCAN+rVV10 single point, 6 runs: from 10 s (12 atoms, 84 k-points, light settings) to 4.0 min (24 atoms, 48 k-points, spin-polarised, light settings) on 16 vCPUs, summing to 11 min.", "r²SCAN+rVV10 relaxation, 2 runs (12 atoms, spin-polarised): 11 min (100 k-points, 7 steps) and 11 min (245 k-points, 3 steps) on 16 vCPUs (Intel Xeon).", "r²SCAN+rVV10 relaxation, 2 runs (24 atoms, spin-polarised): 59 min (60 k-points, 5 steps) and 65 min (120 k-points, 2 steps) on 32 vCPUs (Intel Xeon).", "r²SCAN+rVV10 single point, 7 runs (spin-polarised, light settings): from 45 s (12 atoms, 84 k-points) to 5.2 min (24 atoms, 42 k-points) on 16 vCPUs, summing to 11 min.", "r²SCAN+rVV10 single point (24 atoms, 120 k-points, spin-polarised): 45 min on 32 vCPUs (Intel Xeon).", "r²SCAN+rVV10 relaxation, 5 runs (24 atoms, spin-polarised): from 96 s (60 k-points, 5 steps) to 5.0 min (120 k-points, 2 steps) on 16 vCPUs, summing to 19 min.", "r²SCAN+rVV10 single point with band energies, 2 runs (12 atoms, 245 k-points, spin-polarised): 77 s (bands at 109 k-points) and 4.3 min (bands at 347 k-points) on 16 vCPUs.", "r²SCAN+rVV10 single point with density of states (12 atoms, 48 k-points, 384-point k-mesh for the density of states, spin-polarised): 65 s on 16 vCPUs (Intel Xeon).", "r²SCAN+rVV10+SOC single point with density of states (12 atoms, 48 k-points, 384-point k-mesh for the density of states): 4.2 min on 16 vCPUs (Intel Xeon).", "Together these used 110 vCPU-hours."]}}